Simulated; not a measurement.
{"formula": "BiSbTe3", "space_group": "P2/m", "property": "point defect", "of": {"defect": "Sn on Sb's site"}, "method": {"name": "HSE06 supercell at one k-point, with the atoms relaxed from where r²SCAN+rVV10 left them after a search in PBEsol, and corrected for its size, with r²SCAN+rVV10's changes of energy in a larger supercell of 100 atoms", "program": "VASP 6.6.1, with our DFT code for the band gap and the permittivities, and pydefect 0.10.1 for the correction", "known_error": "Twenty donors' levels were 0.13 eV from measured ones on average, but the eight deeper than 0.1 eV were 0.3 off and the worst 1.2; those tests had no larger supercell and no relaxation in the hybrid."}, "notes": ["Only the nearest neighbours are listed, so longer bonds may be left out.", "A shallow level's depth isn't the hybrid's own, since the model takes its mass and permittivity from the study in r²SCAN.", "The remaining notes are on the crystal's structure and ground state.", "The ground state's two gaps alone don't show whether spin–orbit coupling has inverted the bands.", "Without spin–orbit coupling, the gap in r²SCAN+rVV10 of a compound of Pb, Bi or Po can be far wider than the real one, as it is in PbTe and Bi₂Te₃.", "With spin–orbit coupling a gap in r²SCAN+rVV10 is usually too narrow, unless the bands are inverted, so it needn't be nearer the real one than the gap without."], "caution": "Some of these results are doubtful; see the notes after them.", "values": {"host_band_gap_eV": 0.64, "stable_charges": [0, -1], "transition_levels": [{"charges": "0/-1", "above_valence_band_eV": 0.0, "below_conduction_band_eV": 0.64, "kind": "shallow acceptor"}]}, "structure": {"cell": {"a": 7.521, "b": 4.338, "c": 10.715, "beta": 103.49}, "sites": [["Bi", "2m", 0.3964, 0, 0.1946], ["Sb", "2n", 0.1015, 0.5, 0.8087], ["Te", "1a", 0, 0, 0], ["Te", "1e", 0.5, 0.5, 0], ["Te", "2m", 0.207, 0, 0.6467], ["Te", "2n", 0.2762, 0.5, 0.3593]], "relaxed_in": "r²SCAN+rVV10", "starting_structure": "an ordered model of a disordered alloy, made by putting other elements into a structure from the Materials Project or the Crystallography Open Database and relaxing it with the learned potential PET-OMat"}, "ground_state": {"method": "r²SCAN+rVV10", "program": "our DFT code", "energy_above_hull_meV_per_atom": 0, "magnetic_order": "none"}, "notes_on_the_results": {"notes": ["Charges from +1 to −1 were calculated, in a supercell of 50 atoms whose images lie 11.5 Å apart. There, at one mean-value k-point, away from Γ, VASP relaxed 17 defect structures with PBEsol, and then, with r²SCAN+rVV10, the best at each charge that the defect held. A relaxation stops, often at its first step in the second functional, once it is predicted to gain under 4 meV more in the first or 8 meV in the second, and that gain is counted. One that runs out of steps may have up to 50 meV left. The size correction (after Kumagai and Oba) uses a static permittivity of 23 to 154 by axis, from our DFT code's perturbation theory with r²SCAN. That functional gives this crystal a direct gap of only 0.49 eV, so the permittivity is a rough one, from a coarse k-mesh that avoids the points of high symmetry.", "VASP then relaxed the perfect cell and three of the defect's structures in HSE06, on the same lattice but without dispersion forces. The perfect cell's atoms moved by up to 0.06 Å, which gained 0.09 eV, and the defect's structures were given the same moves beforehand. The valence-band top is the perfect cell's highest level, moved by r²SCAN's step from its k-point to the true top. The gap of 0.64 eV is HSE06's by our DFT code on r²SCAN's structure, plus the 0.01 eV by which relaxing widened it at the cell's k-point. These values leave out spin–orbit coupling, which narrows the ground state's gap by 0.37 eV.", "With r²SCAN+rVV10, VASP also relaxed the states that are stable or nearly so in a larger supercell, of 100 atoms whose images lie 15.1 Å apart, and corrected them likewise. That changed their energies by +0.20 eV at +1, +0.09 eV at 0 and +0.02 eV at −1. HSE06 wasn't run in that cell, and its energies at those charges are given the same changes.", "As the Fermi level rises through the gap, the defect's charge goes from 0 to −1. (0/−1) is shallow: no deeper state of its hole was found, and a hydrogen-like model with a calculated band mass of 0.18 free-electron masses binds it by under 0.01 eV. No positive state was found to be stable in the gap (though the crossing (+1/−1) lies only 0.05 eV inside the valence band).", "Counting from the valence-band top, the study from r²SCAN+rVV10's energies, in HSE06's gap of 0.63 eV on r²SCAN's structure, has (0/−1) shallow, under 0.01 eV from the valence-band top by a hydrogen-like model.", "At a charge of −1, it has 6 Te at 3.07 to 3.29 Å, where Sb had 6 Te at 2.95 to 3.19 Å.", "The defect's own relaxation in HSE06 gained 0.04 eV at +1, 0.01 eV at 0 and 0.02 eV at −1."]}, "run_times": {"this_property": ["Our DFT code, r²SCAN single point, 2 runs (10 atoms): 9 s (30 k-points) and 19 s (120 k-points) on 4 vCPUs (AMD EPYC).", "Our DFT code, r²SCAN single point with band energies (10 atoms, 72 k-points, bands at 124 k-points): 15 s on 16 vCPUs (AMD EPYC).", "Our DFT code, r²SCAN single point with band energies, 3 runs (10 atoms): from 14 s (70 k-points, bands at 4 k-points) to 20 s (72 k-points, bands at 33 k-points) on 4 vCPUs (AMD EPYC), summing to 49 s.", "Our DFT code, HSE06 single point with band energies (10 atoms, 50 k-points, bands at 7 k-points): 4.8 min on 16 vCPUs (AMD EPYC).", "Our DFT code, r²SCAN DFPT permittivity and Born charges with their ground state (10 atoms, 30 k-points): 2.0 min on 16 vCPUs (AMD EPYC).", "Our DFT code, r²SCAN DFPT Γ-point phonons with their ground state (10 atoms, 30 k-points): 6.3 min on 16 vCPUs (AMD EPYC).", "pydefect, finite-size charge corrections, 21 runs: 2 to 4 s each on 4 vCPUs, summing to 58 s.", "Its runs, timed or not, include those on the perfect crystal, and the semilocal search for the defect's structures."]}}